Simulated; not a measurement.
{"formula": "PtRuO4", "space_group": "I4_1md", "property": "magnetocrystalline anisotropy and orbital moments", "method": {"name": "r²SCAN with spin–orbit coupling, in the projected form, by second variation, and then self-consistently, without the spins' canting", "program": "dft", "known_error": "Our tests hardly cover such a crystal, and so don't give its error. r²SCAN has no unique form for spins that can tilt. On 60 random magnets with small cells, in the DFT code but with older PAW data and coarser k-meshes, the spin–orbit part in its multicollinear form, which we trust less, differed from the projected form's by a median of 21%, and had the other sign for 6."}, "notes": ["These values belong to the calculated collinear order, which may well not be the real one, and another order would have others.", "With 4d and 5d ions we have set three insulators against measurements, whose sizes are uncertain by a factor of two or three. For SrRu₂O₆ and NaOsO₃ r²SCAN gave the measured easy axis, but a smaller size, by up to about five times, or fifteen with canting left out. For (NH₄)₂ReF₆, with rubidium standing in for its ammonium, it gave about twice the size that a powder's susceptibility suggests, and the other sign.", "The anisotropy is for 0 K, and includes the dipolar energy. We haven't tested the orbital moments against measurements.", "An element's sites are numbered as they come in the structure.", "The remaining notes are on the crystal's structure and ground state.", "The magnetic orders were compared without spin–orbit coupling, which is strong on Ru, and can change which is lowest.", "r²SCAN can choose the wrong magnetic order, or give one to a crystal that really has none."], "caution": "The crystal's structure or ground state is in some doubt; see the notes after the results.", "structure": {"cell": {"a": 6.399, "c": 6.276}, "sites": [["Pt", "4a", 0, 0, 0], ["Ru", "4a", 0, 0, 0.4962], ["O", "8b", 0, 0.3058, 0.5008], ["O", "8b", 0, 0.3104, 0.9954]], "relaxed_in": "r²SCAN", "starting_structure": "a calculated one from the Alexandria database"}, "values": {"anisotropy_constant_MJ_per_m3": 2.84, "anisotropy_energy_meV_per_magnetic_atom": 1.1, "easy_axis": "c", "direction_is_clear_of_the_known_error": null, "orbital_moments_μB": {"spins along c": {"Pt": 0.008, "Ru": 0.058, "O1": 0.0, "O2": 0.008}, "spins along a": {"Pt": 0.001, "Ru": 0.032, "O1": 0.002, "O2": 0.004}}}, "ground_state": {"method": "r²SCAN", "program": "dft", "energy_above_hull_meV_per_atom": 0, "magnetic_order": "antiferromagnetic"}, "notes_on_the_results": {"notes": ["In the calculated order, spins are opposed in all of the Ru–Ru pairs at 3.56 Å. The real crystal's pattern can be another.", "These values may be far off, even in sign, since it is an insulator whose Ru has 3 of one spin's d orbitals, and 1 of the other's, over 80% full. If its 4d or 5d ion has four d electrons, as its orbitals' occupations suggest, spin–orbit coupling may really cancel the moment.", "Spin–orbit coupling is added to the collinear state by second variation, and then self-consistently. In r²SCAN the spin moments within atomic spheres are Ru ±0.91, O2 ±0.09 μB. Without spin–orbit coupling, and on a rough k-mesh, the gap is about 0.3 eV. With the coupling, the narrowest in the self-consistent runs is 0.14 eV.", "The easy axis comes out as c. Spins at right angles to it, along a, cost 1.14 meV per magnetic atom more, so K = 2.84 MJ/m³, to within about 0.05 from the k-points and their smearing.", "In meV per magnetic atom, the energy along a less that along c is made of +1.13 from spin–orbit coupling in second variation, +0.01 from making it self-consistent and +0.00 from the dipolar fields between the atoms (without a sample's shape). Half the change in each element's spin–orbit energy is Pt −0.42, Ru +1.45, O +0.00. That splits what two elements cause together equally between them, and would add up to the first part if second order were exact.", "Orbital moments are means over a site's atoms, projected on orthogonalised (Löwdin) atomic orbitals, in second variation, and positive where parallel to the atom's spin.", "The dipolar part is summed over the spin density of the run without spin–orbit coupling. It leaves out each atom's field on itself, taking an atom to be all the points that lie nearest to it.", "In its projected form, r²SCAN sees the spin density only along the direction that is being tested, so a tilt of the spins away from that direction has no exchange field. Symmetry lets the spins cant when they lie along some of these directions. The projected form leaves out the energy of that canting, which can exceed the whole anisotropy, and reverse its sign. Second variation in the multicollinear form, which includes canting but can also give an ion a false anisotropy, above all one of spin ½, would make the whole energy along a less that along c +0.78 meV per magnetic atom, in place of +1.14.", "The finest k-mesh has 1,000 points, with a smearing of 0.05 eV. The directions are compared by their free energies at that smearing. The PAW data and the cutoff, of 627 eV, are the defaults of the DFT code.", "The remaining notes are on the crystal's structure and ground state.", "Without a U, the gap in r²SCAN of a compound with moments on an open d shell can be several times too narrow."]}, "run_times": {"this_property": ["r²SCAN single point (12 atoms, 5×5×5 k-mesh, spin-polarised): 10 s on 16 vCPUs (Intel Xeon).", "NumPy and SciPy, dipolar sum over the spin density: 4 s on 16 vCPUs (Intel Xeon).", "r²SCAN single point with force-theorem magnetic anisotropy, continued from the converged state (12 atoms, 5×5×5 k-mesh, 10×10×10 k-mesh for the non-self-consistent bands, spin-polarised): 64 s on 16 vCPUs (Intel Xeon).", "r²SCAN+SOC single point, 2 runs (12 atoms, 10×10×10 k-mesh, non-collinear): 70 s to 2.2 min each on 16 vCPUs (Intel Xeon).", "r²SCAN single point with force-theorem magnetic anisotropy (12 atoms, 5×5×5 k-mesh, 10×10×10 k-mesh for the non-self-consistent bands, spin-polarised): 74 s on 16 vCPUs (Intel Xeon).", "Together these used 94 vCPU-minutes."]}}